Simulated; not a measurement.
{"formula": "Ba3Bi2ZnO9", "space_group": "P-3m1", "property": "relaxed structure and formation energy", "method": {"name": "r²SCAN", "program": "dft", "known_error": "On oxides and halides in our tests, it missed measured formation enthalpies by 0.07 eV per atom and volumes by 1% on average. Its competing phases and elements may have used one too. Put on one zero, their energies agreed within 0.13 meV per atom in nine of ten, but about one magnetic run in fifty ended in another state."}, "notes": ["A learned potential took the relaxation's first steps, and DFT finished it. No distortion of lower symmetry was looked for, except any that an order of spins or orbitals brings, so the crystal may be unstable against one.", "The values with spin–orbit coupling rest on a further run, with no atom moved. All the others leave it out. In our tests on four compounds of Pb, formation energies lay 0.12 eV per atom below measured enthalpies on average without the coupling, and 0.03 below with it.", "The hull is built from a list of measured and predicted phases of these elements, in the same method. Most of those were relaxed by a learned potential and then loosely by DFT, which in a few left the potential's cell as it was.", "Without spin–orbit coupling, which lowers free atoms of Tl, Pb, Bi and Po, the cohesive energy is too high.", "A label such as Ba1 counts that element's sites, in the structure's order.", "The formation energy is relative to bcc Ba, rhombohedral Bi, hcp Zn and O₂ molecules.", "Our list of phases has no other structure of this formula, so none was compared."], "caution": "Some of these results are doubtful; see the notes after them.", "values": {"formation_energy_eV_per_atom": -1.983, "energy_above_hull_meV_per_atom": 0, "cohesive_energy_eV_per_atom": 4.5, "band_gap_eV": 0.0, "states_at_fermi_level_per_eV_per_atom": 0.09, "unenhanced_sommerfeld_coefficient_mJ_per_K2_per_mol_of_atoms": 0.22, "density_g_per_cm3": 7.76, "volume_Å3_per_atom": 14.82, "magnetic_order": "none", "formation_energy_with_spin_orbit_eV_per_atom": -1.922, "band_gap_with_spin_orbit_eV": 0.0, "states_at_fermi_level_with_spin_orbit_per_eV_per_atom": 0.07, "dimensions_of_bonding": 3, "is_polar": false, "nearest_neighbours_Å": {"Bi–O": 2.06, "Zn–O": 2.09, "Ba–O": 2.93}, "neighbours": {"Ba1": "12 O (6 at 2.96 and 6 at 2.97 Å) [BaO₁₂ cuboctahedron]", "Ba2": "12 O (3 at 2.93, 6 at 2.97 and 3 at 3.03 Å) [BaO₁₂ cuboctahedron]", "Bi": "6 O (3 at 2.06 and 3 at 2.15 Å) [BiO₆ octahedron]", "Zn": "6 O at 2.09 Å [ZnO₆ octahedron]", "O1": "2 Bi at 2.15 Å (180° apart) and 4 Ba (2 at 2.97 and 2 at 3.03 Å)", "O2": "1 Bi at 2.06 Å, 1 Zn at 2.09 Å (Bi–O–Zn 177°) and 4 Ba (1 at 2.93, 1 at 2.96 and 2 at 2.97 Å)"}, "shortest_distances_of_other_pairs_Å": {"Ba–Bi": 3.5, "Ba–Zn": 3.61}, "lowest_mixture_of_other_formulas": [{"formula": "Ba4Bi3ZnO12", "space_group": "Im-3m", "share_of_atoms": 0.889, "formation_energy_eV_per_atom": -1.986, "structure_is_from": "Alexandria"}, {"formula": "BaO2", "space_group": "I4/mmm", "share_of_atoms": 0.067, "formation_energy_eV_per_atom": -2.087, "structure_is_from": "the Materials Project"}, {"formula": "ZnO", "space_group": "P6_3mc", "share_of_atoms": 0.044, "formation_energy_eV_per_atom": -1.636, "structure_is_from": "the Materials Project"}], "energy_above_that_mixture_meV_per_atom": -6}, "structure": {"cell": {"a": 5.933, "c": 7.294}, "sites": [["Ba", "1a", 0, 0, 0], ["Ba", "2d", "1/3", "2/3", 0.3424], ["Bi", "2d", "1/3", "2/3", 0.8221], ["Zn", "1b", 0, 0, 0.5], ["O", "3e", 0.5, 0, 0], ["O", "6i", 0.1652, 0.8348, 0.6676]], "relaxed_in": "r²SCAN", "before_relaxation": {"source": "a calculated one, made by putting other elements into a structure from the Materials Project or the Crystallography Open Database and relaxing it with the learned potential PET-OMat", "space_group": "P-3m1", "cell": {"a": 6.031, "c": 7.408}, "sites": [["Ba", "1a", 0, 0, 0], ["Ba", "2d", "1/3", "2/3", 0.3419], ["Bi", "2d", "1/3", "2/3", 0.8213], ["Zn", "1b", 0, 0, 0.5], ["O", "3e", 0.5, 0, 0], ["O", "6i", 0.1645, 0.8355, 0.6662]]}}, "notes_on_the_results": {"notes": ["The states at the Fermi level are averaged over about 0.1 eV. Its bands overlap so little that this average may be what gives it most of them, so they and the Sommerfeld coefficient are only rough.", "Through its 12 O, Ba1 shares faces with 6 Ba, 6 Bi and 2 Zn, and corners with 12 Ba. Through its 12 O, Ba2 shares faces with 6 Ba, 5 Bi and 3 Zn, and corners with 12 Ba. Through its 6 O, Bi shares faces with 8 Ba, and corners with 3 Bi (Bi–O–Bi 180°) and 3 Zn. Through its 6 O, Zn shares faces with 8 Ba, and corners with 6 Bi.", "The relaxed crystal is itself among the listed phases, one from Alexandria.", "No lower state came from starting with parallel spins.", "It has no gap, as the valence and conduction bands overlap, by at least 0.17 eV.", "With spin–orbit coupling it has no gap, as the valence and conduction bands overlap by at least 0.17 eV. Without it there is none, as they overlap by at least 0.17 eV. The two overlaps come from different k-points, so a change in them needn't all be the coupling's.", "Its bands, in r²SCAN, touch or overlap only slightly, and that functional can close a real gap."]}, "run_times": {"relaxation_and_ground_state": ["The learned potential PET-MAD, first guess at the structure, which DFT may not use (15 atoms): 12 s on 4 vCPUs (AMD EPYC).", "r²SCAN single point, 4 runs (15 atoms): from 10 s (100 k-points, light settings) to 16 s (100 k-points, spin-polarised, light settings) on 4 vCPUs (AMD EPYC), summing to 55 s.", "r²SCAN single point (15 atoms, 525 k-points): 10 s on 16 vCPUs (AMD EPYC).", "r²SCAN relaxation (15 atoms, 240 k-points, 5 steps): 14 s on 16 vCPUs (AMD EPYC).", "r²SCAN single point with band energies, 2 runs (15 atoms, 288 k-points): 16 s (bands at 117 k-points) and 26 s (bands at 394 k-points) on 16 vCPUs (AMD EPYC).", "r²SCAN single point with band energies (15 atoms, 288 k-points, bands at 6 k-points): 18 s on 4 vCPUs (AMD EPYC).", "r²SCAN single point with density of states (15 atoms, 100 k-points, 800-point k-mesh for the density of states): 13 s on 16 vCPUs (AMD EPYC).", "r²SCAN+SOC single point with density of states (15 atoms, 100 k-points, 800-point k-mesh for the density of states): 30 s on 16 vCPUs (AMD EPYC).", "r²SCAN+SOC single point with band energies (15 atoms, 100 k-points, bands at 9 k-points): 9 s on 16 vCPUs (AMD EPYC).", "Together these used 37 vCPU-minutes."]}}